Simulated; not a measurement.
{"formula": "YRu4P2", "space_group": "P4_2/mnm", "property": "relaxed structure and formation energy", "method": {"name": "r²SCAN", "program": "dft", "known_error": "On compounds other than oxides and halides in our tests, it missed measured formation enthalpies by 0.06 eV per atom and volumes by 1.6% on average. Its competing phases and elements may have used any of our builds. Put on one zero, their energies agreed within 0.13 meV per atom in nine of ten, but about one magnetic run in fifty ended in another state."}, "notes": ["A learned potential took the relaxation's first steps, and DFT finished it. No distortion of lower symmetry was looked for, except any that an order of spins or orbitals brings, so the crystal may be unstable against one.", "The hull is built from a list of measured and predicted phases of these elements, in the same method. Most of those were relaxed by a learned potential and then loosely by DFT, which in a few left the potential's cell as it was.", "In our tests the cohesive energies of 22 transition metals missed by 0.4 eV per atom on average, and a compound carries its elements' errors in proportion.", "The states at the Fermi level are averaged over about 0.1 eV.", "The formation energy is relative to hcp Y (ferromagnetic in r²SCAN, unlike the real metal; the moments lower that metal by about 40 meV per Y atom), hcp Ru and black P (measured enthalpies usually start from red P or else from white P, which lies higher).", "Our list of phases has no other structure of this formula, so none was compared."], "structure": {"cell": {"a": 7.444, "c": 3.758}, "sites": [["Y", "2a", 0, 0, 0], ["Ru", "8i", 0.1642, 0.5727, 0], ["P", "4f", 0.2749, 0.2749, 0]], "relaxed_in": "r²SCAN", "before_relaxation": {"source": "a calculated one from the Alexandria database", "space_group": "P4_2/mnm", "cell": {"a": 7.487, "c": 3.79}, "sites": [["Y", "2a", 0, 0, 0], ["Ru", "8i", 0.1647, 0.5733, 0], ["P", "4f", 0.2743, 0.2743, 0]]}}, "values": {"formation_energy_eV_per_atom": -0.763, "energy_above_hull_meV_per_atom": 79, "cohesive_energy_eV_per_atom": 5.92, "band_gap_eV": 0.0, "states_at_fermi_level_per_eV_per_atom": 0.76, "unenhanced_sommerfeld_coefficient_mJ_per_K2_per_mol_of_atoms": 1.79, "density_g_per_cm3": 8.85, "volume_Å3_per_atom": 14.87, "magnetic_order": "none", "dimensions_of_bonding": 3, "is_polar": false, "nearest_neighbours_Å": {"Ru–P": 2.37, "Y–P": 2.89}, "neighbours": {"Y": "6 P (2 at 2.89 and 4 at 3.02 Å) and 12 Ru (8 at 3.17 and 4 at 3.41 Å) [YP₆ octahedron, angles 77 to 103°]", "Ru": "3 P (1 at 2.37 and 2 at 2.45 Å), 6 Ru (5 at 2.67 and 1 at 2.77 Å) and 3 Y (2 at 3.17 and 1 at 3.41 Å)", "P": "6 Ru (2 at 2.37 and 4 at 2.45 Å) and 3 Y (1 at 2.89 and 2 at 3.02 Å)"}, "shortest_distances_of_other_pairs_Å": {"Y–Y": 3.76}, "lowest_mixture_of_other_formulas": [{"formula": "Y5Ru19P12", "space_group": "P-62m", "share_of_atoms": 0.735, "formation_energy_eV_per_atom": -0.937, "structure_is_from": "the Materials Project"}, {"formula": "Ru", "share_of_atoms": 0.184}, {"formula": "YP", "space_group": "Fm-3m", "share_of_atoms": 0.082, "formation_energy_eV_per_atom": -1.872, "structure_is_from": "the Materials Project"}], "energy_above_that_mixture_meV_per_atom": 79}, "notes_on_the_results": {"notes": ["Through its 6 P, Y shares edges with 2 Y and 12 Ru, and corners with 8 Y (Y–P–Y 142°) and 12 Ru. Through its 3 P, Ru shares edges with 3 Y and 1 Ru, and corners with 3 Y and 13 Ru (Ru–P–Ru 67 to 145°).", "No lower state came from starting with parallel or opposed spins."]}, "run_times": {"relaxation_and_ground_state": ["The learned potential PET-MAD, first guess at the structure, which DFT may not use (14 atoms): 13 s on 4 vCPUs (Intel Xeon).", "r²SCAN single point, 11 runs (14 atoms): from 18 s (160 k-points, light settings) to 76 s (160 k-points, spin-polarised, light settings) on 4 vCPUs (Intel Xeon), summing to 7.1 min.", "r²SCAN relaxation (14 atoms, 180 k-points, 7 steps): 8 s on 16 vCPUs (Intel Xeon).", "r²SCAN single point with band energies (14 atoms, 216 k-points, bands at 128 k-points): 7 s on 16 vCPUs (AMD EPYC).", "Together these used 33 vCPU-minutes."]}}